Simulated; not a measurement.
{"formula": "Ca4LuO(BO3)3", "space_group": "Cm", "property": "infrared spectrum", "method": {"name": "r²SCAN, from the harmonic vibrations at Γ and the Born charges", "program": "dft", "known_error": "In our tests of r²SCAN on 200 measured infrared and Raman lines of 41 crystals, half of the frequencies were within 1.6% and nine in ten within 7%, soft ones worst, but no intensity was compared with a measurement."}, "notes": ["By symmetry, the optical modes are 27A′ + 24A″, seen in both Raman and infrared spectra.", "Only a few kinds of bond are examined in naming a mode's motion, so it may also stretch others.", "The lines are at their harmonic, transverse frequencies. Stability away from Γ wasn't calculated. Intensities are areas, averaged over directions and for a mole of the formula as it's written. A relative one has the largest as 100. Brackets give the direction of the field that is absorbed. Only the main shares of the kinetic energy are given.", "The remaining notes are on the crystal's structure and ground state.", "The gap in r²SCAN is typically 20 to 30% too narrow, by our tests."], "structure": {"cell": {"a": 8.043, "b": 15.949, "c": 3.487, "beta": 101.05}, "sites": [["Ca", "4b", 0, 0.1116, 0], ["Ca", "4b", 0.1177, 0.3172, 0.3208], ["Lu", "2a", 0.3632, 0, 0.6772], ["B", "2a", 0.7293, 0, 0.3715], ["B", "4b", 0.306, 0.1935, 0.752], ["O", "2a", 0.1943, 0, 0.1], ["O", "2a", 0.5545, 0, 0.2754], ["O", "4b", 0.146, 0.1745, 0.5559], ["O", "4b", 0.3158, 0.4253, 0.4194], ["O", "4b", 0.3318, 0.2677, 0.9531], ["O", "4b", 0.4395, 0.1386, 0.7441]], "relaxed_in": "r²SCAN", "starting_structure": "a calculated one from the Open Quantum Materials Database"}, "values": {"infrared_active_lines": 51, "strongest_line_cm-1": 1261, "its_intensity_km_per_mol": 3146, "total_intensity_km_per_mol": 13219, "highest_polar_longitudinal_frequency_cm-1": 1370, "lines": [{"frequency_cm-1": 72, "symmetry": "A″ (∥ b)", "relative_intensity": 0, "raman_active": true, "kinetic_energy": "O 43%, Ca 36%, Lu 21%"}, {"frequency_cm-1": 89, "symmetry": "A′ (⊥ b)", "relative_intensity": 1, "raman_active": true, "kinetic_energy": "Lu 52%, O 27%, Ca 18%"}, {"frequency_cm-1": 104, "symmetry": "A″ (∥ b)", "relative_intensity": 0, "raman_active": true, "kinetic_energy": "Ca 58%, O 38%"}, {"frequency_cm-1": 111, "symmetry": "A′ (⊥ b)", "relative_intensity": 1, "raman_active": true, "kinetic_energy": "Ca 59%, O 31%"}, {"frequency_cm-1": 130, "symmetry": "A′ (⊥ b)", "relative_intensity": 0, "raman_active": true, "kinetic_energy": "O 40%, Ca 28%, Lu 23%"}, {"frequency_cm-1": 137, "symmetry": "A″ (∥ b)", "relative_intensity": 3, "raman_active": true, "kinetic_energy": "Ca 63%, O 29%"}, {"frequency_cm-1": 149, "symmetry": "A″ (∥ b)", "relative_intensity": 2, "raman_active": true, "kinetic_energy": "Ca 50%, O 46%"}, {"frequency_cm-1": 149, "symmetry": "A′ (⊥ b)", "relative_intensity": 1, "raman_active": true, "kinetic_energy": "Ca 49%, Lu 29%, O 19%"}, {"frequency_cm-1": 161, "symmetry": "A″ (∥ b)", "relative_intensity": 3, "raman_active": true, "kinetic_energy": "O 67%, Lu 22%"}, {"frequency_cm-1": 176, "symmetry": "A′ (⊥ b)", "relative_intensity": 5, "raman_active": true, "kinetic_energy": "O 59%, Ca 37%"}, {"frequency_cm-1": 198, "symmetry": "A″ (∥ b)", "relative_intensity": 3, "raman_active": true, "kinetic_energy": "Ca 67%, O 28%"}, {"frequency_cm-1": 214, "symmetry": "A″ (∥ b)", "relative_intensity": 5, "raman_active": true, "kinetic_energy": "O 55%, Ca 36%"}, {"frequency_cm-1": 243, "symmetry": "A′ (⊥ b)", "relative_intensity": 20, "raman_active": true, "kinetic_energy": "O 63%, Ca 29%"}, {"frequency_cm-1": 244, "symmetry": "A″ (∥ b)", "relative_intensity": 1, "raman_active": true, "kinetic_energy": "O 62%, Ca 30%"}, {"frequency_cm-1": 246, "symmetry": "A″ (∥ b)", "relative_intensity": 4, "raman_active": true, "kinetic_energy": "O 65%, Ca 23%", "motion": "shifts BO₃ groups"}, {"frequency_cm-1": 247, "symmetry": "A′ (⊥ b)", "relative_intensity": 6, "raman_active": true, "kinetic_energy": "O 58%, Ca 32%"}, {"frequency_cm-1": 255, "symmetry": "A′ (⊥ b)", "relative_intensity": 5, "raman_active": true, "kinetic_energy": "O 62%, Ca 28%"}, {"frequency_cm-1": 270, "symmetry": "A′ (⊥ b)", "relative_intensity": 1, "raman_active": true, "kinetic_energy": "O 61%, Ca 32%"}, {"frequency_cm-1": 274, "symmetry": "A″ (∥ b)", "relative_intensity": 1, "raman_active": true, "kinetic_energy": "O 78%, Ca 19%", "motion": "turns BO₃ groups"}, {"frequency_cm-1": 281, "symmetry": "A′ (⊥ b)", "relative_intensity": 4, "raman_active": true, "kinetic_energy": "Ca 54%, O 39%"}, {"frequency_cm-1": 296, "symmetry": "A′ (⊥ b)", "relative_intensity": 9, "raman_active": true, "kinetic_energy": "O 43%, Ca 43%"}, {"frequency_cm-1": 296, "symmetry": "A″ (∥ b)", "relative_intensity": 4, "raman_active": true, "kinetic_energy": "O 61%, Ca 35%"}, {"frequency_cm-1": 303, "symmetry": "A″ (∥ b)", "relative_intensity": 7, "raman_active": true, "kinetic_energy": "Ca 49%, O 41%"}, {"frequency_cm-1": 306, "symmetry": "A′ (⊥ b)", "relative_intensity": 0, "raman_active": true, "kinetic_energy": "O 57%, Ca 36%"}, {"frequency_cm-1": 310, "symmetry": "A″ (∥ b)", "relative_intensity": 6, "raman_active": true, "kinetic_energy": "O 69%, Ca 26%"}, {"frequency_cm-1": 315, "symmetry": "A″ (∥ b)", "relative_intensity": 10, "raman_active": true, "kinetic_energy": "O 67%, Ca 28%"}, {"frequency_cm-1": 317, "symmetry": "A′ (⊥ b)", "relative_intensity": 12, "raman_active": true, "kinetic_energy": "O 65%, Ca 32%"}, {"frequency_cm-1": 327, "symmetry": "A′ (⊥ b)", "relative_intensity": 24, "raman_active": true, "kinetic_energy": "O 66%, Ca 28%"}, {"frequency_cm-1": 331, "symmetry": "A″ (∥ b)", "relative_intensity": 5, "raman_active": true, "kinetic_energy": "O 65%, Ca 32%"}, {"frequency_cm-1": 344, "symmetry": "A′ (⊥ b)", "relative_intensity": 4, "raman_active": true, "kinetic_energy": "O 66%, Ca 27%"}, {"frequency_cm-1": 373, "symmetry": "A′ (⊥ b)", "relative_intensity": 11, "raman_active": true, "kinetic_energy": "O 97%", "motion": "stretches Lu–O"}, {"frequency_cm-1": 376, "symmetry": "A″ (∥ b)", "relative_intensity": 0, "raman_active": true, "kinetic_energy": "O 84%"}, {"frequency_cm-1": 462, "symmetry": "A′ (⊥ b)", "relative_intensity": 6, "raman_active": true, "kinetic_energy": "O 95%", "motion": "stretches Lu–O"}, {"frequency_cm-1": 589, "symmetry": "A″ (∥ b)", "relative_intensity": 1, "raman_active": true, "kinetic_energy": "O 90%", "motion": "bends BO₃ groups"}, {"frequency_cm-1": 599, "symmetry": "A″ (∥ b)", "relative_intensity": 0, "raman_active": true, "kinetic_energy": "O 90%", "motion": "bends BO₃ groups"}, {"frequency_cm-1": 603, "symmetry": "A′ (⊥ b)", "relative_intensity": 0, "raman_active": true, "kinetic_energy": "O 90%", "motion": "bends BO₃ groups"}, {"frequency_cm-1": 613, "symmetry": "A′ (⊥ b)", "relative_intensity": 0, "raman_active": true, "kinetic_energy": "O 90%", "motion": "bends BO₃ groups"}, {"frequency_cm-1": 628, "symmetry": "A″ (∥ b)", "relative_intensity": 0, "raman_active": true, "kinetic_energy": "O 93%", "motion": "bends BO₃ groups"}, {"frequency_cm-1": 632, "symmetry": "A′ (⊥ b)", "relative_intensity": 1, "raman_active": true, "kinetic_energy": "O 90%", "motion": "bends BO₃ groups"}, {"frequency_cm-1": 737, "symmetry": "A′ (⊥ b)", "relative_intensity": 5, "raman_active": true, "kinetic_energy": "B 79%, O 21%", "motion": "bends BO₃ groups"}, {"frequency_cm-1": 742, "symmetry": "A″ (∥ b)", "relative_intensity": 1, "raman_active": true, "kinetic_energy": "B 80%, O 20%", "motion": "bends BO₃ groups"}, {"frequency_cm-1": 744, "symmetry": "A′ (⊥ b)", "relative_intensity": 10, "raman_active": true, "kinetic_energy": "B 78%, O 22%", "motion": "bends BO₃ groups"}, {"frequency_cm-1": 939, "symmetry": "A″ (∥ b)", "relative_intensity": 0, "raman_active": true, "kinetic_energy": "O 99%", "motion": "stretches B–O symmetrically"}, {"frequency_cm-1": 942, "symmetry": "A′ (⊥ b)", "relative_intensity": 0, "raman_active": true, "kinetic_energy": "O 99%", "motion": "stretches B–O symmetrically"}, {"frequency_cm-1": 954, "symmetry": "A′ (⊥ b)", "relative_intensity": 0, "raman_active": true, "kinetic_energy": "O 100%", "motion": "stretches B–O symmetrically"}, {"frequency_cm-1": 1233, "symmetry": "A′ (⊥ b)", "relative_intensity": 64, "raman_active": true, "kinetic_energy": "B 75%, O 25%", "motion": "stretches B–O antisymmetrically"}, {"frequency_cm-1": 1261, "symmetry": "A″ (∥ b)", "relative_intensity": 100, "raman_active": true, "kinetic_energy": "B 75%, O 25%", "motion": "stretches B–O antisymmetrically"}, {"frequency_cm-1": 1279, "symmetry": "A′ (⊥ b)", "relative_intensity": 64, "raman_active": true, "kinetic_energy": "B 73%, O 27%", "motion": "stretches B–O antisymmetrically"}, {"frequency_cm-1": 1297, "symmetry": "A″ (∥ b)", "relative_intensity": 1, "raman_active": true, "kinetic_energy": "B 75%, O 25%", "motion": "stretches B–O antisymmetrically"}, {"frequency_cm-1": 1321, "symmetry": "A′ (⊥ b)", "relative_intensity": 0, "raman_active": true, "kinetic_energy": "B 72%, O 28%", "motion": "stretches B–O antisymmetrically"}, {"frequency_cm-1": 1363, "symmetry": "A″ (∥ b)", "relative_intensity": 0, "raman_active": true, "kinetic_energy": "B 70%, O 30%", "motion": "stretches B–O antisymmetrically"}]}, "ground_state": {"method": "r²SCAN", "program": "dft", "energy_above_hull_meV_per_atom": 7, "magnetic_order": "none"}, "notes_on_the_results": {"notes": ["The Born charges, as means over directions and each element's atoms, are 2.40 for Ca, 3.60 for Lu, 2.00 for B and −1.92 for O. A line's dipole needn't follow from the mean Born charges, since their principal values run from 0.44 to 2.99 for B and from −2.87 to −1.33 for O."]}, "run_times": {"this_property": ["r²SCAN DFPT Γ-point phonons, permittivity and Born charges with their ground state (18 atoms, 48 k-points, further k-points of its own for the field's response): 45 s on 16 vCPUs (AMD EPYC)."]}}